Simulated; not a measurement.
{"fragment": "SiHI2", "formula": "SiHI2", "covered_by": "Br*, 12 in the cell, or 8.8 a nm²", "face": "C54-TiSi₂(111)", "about": "Part of a network of reactions for the thermal atomic layer deposition of TiSi2 on itself. The slab was cut from the crystal at rev-vdW-DF2's lattice (a = 4.805, b = 8.267, c = 8.541 Å), and is 6.9 Å thick, with its lowest 42% of atoms held and Si outermost. In rev-vdW-DF2 it had the lowest surface energy of 26 endings of 9 low-index faces that aren't polar, each in its smallest cell, at chemical potentials midway between those of the film's equilibria with its two neighbouring solids. In rev-vdW-DF2's tests of this slab with Cl, CO and an adatom, a finer k-mesh than the energies' moved an energy of adsorption by up to 0.01 eV (1.1%), a wider cell (where the site was the same) by 0.006 eV (0.5%), and more held layers by 0.04 eV (3.5%), where the percentages are of those energies' mean size. The film is taken to be this form of the crystal, though it may grow in another, or be amorphous.", "method": "Plane-wave PAW DFT in our DFT code. rev-vdW-DF2 made the structures and vibrations, from starts that learned potentials proposed, and r²SCAN+rVV10, optB88-vdW and RPBE are single points on those structures. optB88-vdW is close kin to rev-vdW-DF2, so their agreement shows little. RPBE has no dispersion, so it binds large fragments too weakly, to the slab and to each other. A star marks what is adsorbed. Energies are electronic, with no zero-point energy unless they say so. PET-MAD ran with D3 dispersion. The slab is Ti24Si48, with its lowest 30 atoms held, in a cell of 1.36 nm² by 25 Å, with a dipole correction. Its k-mesh is 2×2 shifted for structures and 3×3 for energies, which are extrapolated from a Gaussian smearing of 0.2 eV. Each energy had a search for lower electronic states. rev-vdW-DF2's also tested for a magnet, and the other methods have spin only where it found one. In a bond or a structure the slab's atoms are marked (s) and the layer's (l), and z is from the slab's highest atom under the layer alone. Atoms count as bonded within 1.22 times the sum of their covalent radii plus 0.1 Å, and hollows of different stacking aren't told apart. Wavenumbers are with the slab held still, so by the reduced mass the stretch of a bond to one of its atoms is too low, by up to about half where that atom is much the lighter. The layer is held still too, so the stretch of a heavy atom's bond to one of its light atoms can be several times too low. The layer's copies are spectators, and whatever the equation names is added to them. Every structure has that same count, which stay whole on the slab but are arranged anew, and its energy is taken against the layer alone, as its own search arranged it, which needn't be the lowest way. What is added can squeeze the spectators into the rest of a small cell, which can cost more than on a wide face at this coverage. Only a metal atom that is added, bare or in a complex, may bond to spectators, and not if one of its ligands is their like. Any other bond to one counts as another species, and so as another step. Whether such a layer would form, or last at a process's temperature, isn't tested here.", "the_layer_alone_in_rev-vdW-DF2": {"copies_by_their_bonds": {"Br to 1 Si and 1 Ti": 5, "Br to 1 Si": 4, "Br to 1 Si and 2 Ti": 2, "Br to 2 Si and 1 Ti": 1}, "it_rebuilds_the_face": "It moves atoms of the slab by up to about 1.8 Å."}, "known_errors": ["Against 9 binding energies of H, O and small molecules on Ru, Rh and Ir, derived from measurements, the mean absolute error was 0.33 eV (29% of the mean size) in rev-vdW-DF2, 0.49 (43%) in r²SCAN+rVV10, 0.33 (29%) in optB88-vdW and 0.29 (25%) in RPBE. In rev-vdW-DF2, all of them were too strong. RPBE's error is mostly that of NH₃ and two alkanes, which it binds too weakly or not at all. In rev-vdW-DF2, 7 differences between them of over 0.2 eV (0.61 on average) were 25% off, and 100% had the right sign. So rev-vdW-DF2 missed our pass mark (0.2 eV and 25%, with differences under 50% off and 85% right in sign). Trends between faces are barely tested. No measured case had a halogen, a precursor or a large ligand, or was on Mo or a compound.", "That check is of clean faces. Among spectators only two values were checked, water's binding among O on Ru and CO's barrier to burning among O on Rh (with 0.44 of a layer, against the measured 0.5), and the mean absolute error was 0.18 eV (20% of the mean size) in rev-vdW-DF2, 0.33 (37%) in r²SCAN+rVV10, 0.18 (21%) in optB88-vdW and 0.27 (30%) in RPBE. These are too few for a pass.", "A lower arrangement may exist. A fragment that is no step's reactant has seldom had such a start.", "Of 161 random states and tops on covered faces, a search twice as long from another seed found one lower by over 0.1 eV for 29 (18%), by 1.12 eV at most, and only a higher one for 25. It found one for 1 of the 2 that had none.", "In 14 random cases with no spin in the narrower cells, VASP's r²SCAN+rVV10 gave the saddles' heights over their two ends within 0.008 eV of this program's on average (1.0% of their mean size), and 0.04 eV at worst."], "search": "The learned potential PET-MAD relaxed 124 starts, and then 96 changes to the lowest. Some were set aside, as a spectator rose out of contact with the slab (34 starts); one of the slab's atoms left its site (30 starts); it bonded to a spectator (9 starts); it broke up (7 starts). Another learned potential relaxed the lowest again. DFT relaxed 4 of the proposed structures.", "reaction": "2 HI(g) + SiH4(g) → SiHI2* + 2.5 H2(g)", "its_energy_eV": {"covered": {"r²SCAN+rVV10": -0.53, "optB88-vdW": -0.69, "RPBE": 0.62, "signs": "differ, but only by RPBE's"}, "clean": {"rev-vdW-DF2": -2.48, "r²SCAN+rVV10": -2.45, "optB88-vdW": -2.49, "RPBE": -1.47}}, "rise_from_the_clean_face_eV": {"r²SCAN+rVV10": 1.92, "optB88-vdW": 1.8, "RPBE": 2.09, "signs": "agree"}, "in_rev-vdW-DF2": {"bonded": "Si to 1 Si", "bonded_on_the_clean_face": "I to 1 Si; Si to 1 Si and 1 Ti", "bonds_to_the_slab_Å": {"Si2–Si(s)": [2.44]}, "own_bonds_Å": {"I1–Si2": 2.49, "Si2–H3": 1.49, "Si2–I4": 2.48}, "bader_charge_e": -0.04, "bader_charges_e": {"I1": -0.46, "Si2": 1.5, "H3": -0.61, "I4": -0.47}, "work_function_eV": {"the_layer_alone": 5.21, "with_it": 5.44}, "wavenumbers_cm-1": "20 29 39 53 65 96 243 331 354 619 763 2148", "to_the_nearest_spectators_Å": ["Si2–Br(l) 3.15", "Si2–Br(l) 3.25", "Si2–Br(l) 3.39"], "structure_Å": "I1 0.00 0.00 4.08; Si2 -1.84 -1.39 3.14; H3 -3.04 -0.66 3.65; I4 -1.73 -3.63 4.21; Si(s) -1.56 -1.72 0.74; Br(l) -4.69 -2.34 2.19; Br(l) 0.60 -2.35 1.23; Br(l) -1.29 0.68 0.51"}, "doubts": ["Some of these results are doubtful; see the notes after them."], "notes_on_the_results": {"doubts": ["SiHI2*, with the layer, moves an atom of the slab by about 1.89 Å, so it doesn't simply lie on the face as that was cut.", "In rev-vdW-DF2 1 of 4 starts of SiHI2* didn't stay as they were. The lowest of those moved an atom of the surface by 2.4 Å, 0.18 eV below the given state, which may be short-lived.", "The layer itself may not last. In rev-vdW-DF2 a structure of it in which one of the slab's atoms left its site lay 0.65 eV lower, and was set aside."]}, "run_times": ["a search for a fragment's layers with the learned potential PET-MAD (96 atoms): 2,700 s on 16 vCPUs (AMD EPYC).", "anneals by molecular dynamics, and relaxations with a learned potential, and not DFT (84 atoms): 110 s on one shared H100.", "relaxations with a learned potential, and not DFT, 2 runs (84 to 88 atoms): 2 to 3 s each on one shared H100.", "rev-vdW-DF2 relaxation of a slab in our DFT code, 9 runs (84 to 88 atoms): 79 to 234 s each on 16 vCPUs (AMD EPYC, Intel Xeon).", "rev-vdW-DF2 single point on a slab in our DFT code, with a search for lower electronic states, 6 runs (84 to 88 atoms): 20 to 773 s each on 16 vCPUs (AMD EPYC, Intel Xeon).", "a search for a fragment's poses with the learned potential PET-MAD (76 atoms): 367 s on 16 vCPUs (AMD EPYC).", "a search for a fragment's poses among spectators with the learned potential PET-MAD (88 atoms): 1,026 s on 16 vCPUs (Intel Xeon).", "r²SCAN+rVV10 single point on a slab in our DFT code, with a search for lower electronic states, 3 runs (84 to 88 atoms): 117 to 221 s each on 16 vCPUs (AMD EPYC, Intel Xeon).", "optB88-vdW single point on a slab in our DFT code, with a search for lower electronic states, 3 runs (84 to 88 atoms): 49 to 135 s each on 16 vCPUs (AMD EPYC, Intel Xeon).", "RPBE single point on a slab in our DFT code, with a search for lower electronic states, 3 runs (84 to 88 atoms): 29 to 61 s each on 16 vCPUs (AMD EPYC, Intel Xeon).", "rev-vdW-DF2 force constants of an adsorbate by finite differences in our DFT code (88 atoms): 237 s on 16 vCPUs (AMD EPYC)."]}